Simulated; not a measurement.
{"formula": "UWO5", "space_group": "P222_1", "property": "effective masses", "method": {"name": "r²SCAN+U without spin–orbit coupling or phonons, as the bare bands' conductivity masses, averaged over each edge's carriers at 300 K", "program": "The DFT code and BoltzTraP2 26.3.1", "known_error": "We have no test on magnets or on bands as narrow as its electrons', whose masses depend strongly on the functional and the U, and whose real carriers often hop as small polarons."}, "notes": ["A carrier's mass is the harmonic mean over directions.", "The distance to the next band is the least at one k-point, among the states within 0.1 eV of the edge.", "The masses are averaged over magnetic domains.", "A density-of-states mass is that of one band with both spins which would hold as many carriers.", "The moments are held in their order, which a real crystal may have lost at 300 K. Another order, even of nearly the same energy, can halve or double a heavy mass.", "Values are capped at 50 mₑ. A heavier mass is only rough, and the interpolation's noise can make it far too light.", "These masses can depend strongly on the U, and with the same U two codes differed by a quarter in one of our tests. Real carriers in such a crystal may hop as small polarons, which are left out.", "In reality an actinide's 5f bands are much changed by spin–orbit coupling and by correlation, which are left out, so the figures for any edge that is made of them are only a rough guide.", "The remaining notes are on the crystal's structure and ground state.", "The ground state's moments on uranium are the spins alone, without the orbital moments that spin–orbit coupling brings. The real moments on uranium, and their order, may be quite different, or they may vanish.", "The gap in r²SCAN+U may be too narrow, but a U on Mo or W can also open a gap in a crystal that is really a metal.", "The magnetic orders were compared without spin–orbit coupling, which is strong on W, and can change which is lowest.", "r²SCAN+U can choose the wrong magnetic order, or give one to a crystal that really has none."], "caution": "The crystal's structure or ground state is in some doubt; see the notes after the results.", "values": {"electron_mass_mₑ": 10, "electron_masses_by_direction_mₑ": {"along b": 7.3, "along c": 11, "along a": 17}, "electron_density_of_states_mass_mₑ": 5.7, "effective_density_of_conduction_states_at_300_K_per_cm3": 3.4e+20, "distance_to_the_next_conduction_band_of_its_spin_eV": 0.23, "distance_to_the_conduction_bottom_of_the_other_spin_eV": 0.03, "hole_mass_mₑ": 2.9, "hole_masses_by_direction_mₑ": {"along c": 1.4, "along b": 3.0, "along a": "over 50"}, "hole_density_of_states_mass_mₑ": 4.3, "effective_density_of_valence_states_at_300_K_per_cm3": 2.2e+20, "distance_to_the_next_valence_band_of_its_spin_eV": 0.17, "distance_to_the_valence_top_of_the_other_spin_eV": 0.26}, "structure": {"cell": {"a": 4.108, "b": 6.438, "c": 7.42}, "sites": [["U", "2c", 0, 0.4589, 0.25], ["W", "2a", 0.9036, 0, 0], ["O", "2a", 0.4819, 0, 0], ["O", "2c", 0, 0.0852, 0.25], ["O", "2d", 0.5, 0.4531, 0.25], ["O", "4e", 0.0078, 0.3, 0.541]], "relaxed_in": "r²SCAN+U (U = 1 eV on uranium and 3 eV on W)", "starting_structure": "a calculated one, made by putting other elements into a structure from the Materials Project or the Crystallography Open Database and relaxing it with the learned potential PET-OMat"}, "ground_state": {"method": "r²SCAN+U", "program": "dft", "energy_above_hull_meV_per_atom": 22, "magnetic_order": "ferrimagnetic", "kind_of_order_is_decided_in_this_method": false}, "notes_on_the_results": {"notes": ["Holes: 1.40 mₑ along c, 3.04 along b and 200 along a, with a harmonic mean of 2.86. Their density-of-states mass, that of one band with both spins which would hold as many carriers as all their valleys do, is 4.25 mₑ. At the edge's own wavevector, the next band of its spin lies 0.50 eV lower. Among the states within 0.1 eV of the edge, that vertical distance falls to about 0.17 eV. The other spin's edge lies about 0.26 eV lower.", "The magnetic cell is twice as large as the crystal's primitive cell. That folds the bands, so the next band can be the same one, brought from another wavevector.", "The remaining notes are on the crystal's structure and ground state.", "The magnetic order is undecided, since the runs disagree on how the lowest states rank.", "An order of the f orbitals shifts atoms by up to 0.03 Å, which is averaged out in the structure that is given."]}, "run_times": {"this_property": ["r²SCAN+U single point with band energies, 7 runs (28 atoms, 120 k-points, spin-polarised): from 4.3 min (bands at 48 k-points) to 15 min (bands at 320 k-points) on 16 vCPUs (Intel Xeon), summing to 66 min.", "BoltzTraP2, band interpolation and Boltzmann transport (28 atoms, 11 bands, 619 irreducible k-points): 31 s on 4 vCPUs (Intel Xeon).", "Together these used 18 vCPU-hours."]}}